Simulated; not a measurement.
{"formula": "Mn2VO3(PO4)", "space_group": "Cm", "property": "a calculation that gave no result", "of": {"calculation": "a switching path"}, "method": {"name": "a switching path, for the crystal as relaxed in r²SCAN+U (U = 1.7 eV on Mn and 1 eV on V)", "program": "The DFT code for the ground state"}, "notes": ["The remaining notes are on the crystal's structure and ground state.", "In our tests on oxides of divalent Mn or Ni, the gap in r²SCAN with a U was mostly too narrow, by up to 1.8 eV.", "r²SCAN+U can choose the wrong magnetic order, or give one to a crystal that really has none."], "structure": {"cell": {"a": 6.581, "b": 8.641, "c": 4.781, "beta": 102.82}, "sites": [["Mn", "4b", 0, 0.1919, 0], ["V", "2a", 0.2712, 0, 0.5934], ["P", "2a", 0.7306, 0, 0.4071], ["O", "2a", 0.1245, 0, 0.2522], ["O", "2a", 0.5298, 0, 0.5276], ["O", "2a", 0.9106, 0, 0.6767], ["O", "4b", 0.2325, 0.3537, 0.2259], ["O", "4b", 0.2649, 0.1647, 0.7868]], "relaxed_in": "r²SCAN+U (U = 1.7 eV on Mn and 1 eV on V)", "starting_structure": "a calculated one from the Materials Project"}, "ground_state": {"method": "r²SCAN+U", "program": "dft", "energy_above_hull_meV_per_atom": 0, "magnetic_order": "ferromagnetic"}, "notes_on_the_results": {"notes": ["The polarisation would be the change from a reference, a non-polar structure halfway to the reversed crystal, and each one that DFT was given couldn't be relaxed, or changed too far as it relaxed. The search found only far references, which take a large shear, or a shift of over 1.2 Å for some atom or 0.56 Å as a root mean square. A real crystal may well not switch by so long a route."]}, "run_times": {"this_calculation": ["r²SCAN+U relaxation, 2 runs (11 atoms, spin-polarised): 10 s (320 k-points, 3 steps) and 17 s (80 k-points, 20 steps) on 16 vCPUs (AMD EPYC).", "r²SCAN+U single point (11 atoms, 832 k-points, spin-polarised): 13 s on 16 vCPUs (AMD EPYC).", "Together these used 11 vCPU-minutes."]}}